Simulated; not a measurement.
{"formula": "CoBrF", "space_group": "C2/m", "property": "band gap", "method": {"name": "HSE06, without phonons or spin–orbit coupling", "program": "dft", "known_error": "In our tests on 44 magnetic insulators of 3d metals, HSE06 missed the measured gap, mostly an edge of absorption, by 0.7 eV on average, and was usually too wide."}, "notes": ["Whether the gap is direct is judged in the zone of the magnetic cell, which is twice as large as the crystal's primitive cell and folds its bands.", "Excitations within a partly filled d shell can absorb light far below this gap.", "The remaining notes are on the crystal's structure and ground state.", "r²SCAN+U+rVV10 can choose the wrong magnetic order, or give one to a crystal that really has none."], "values": {"band_gap_eV": 3.62, "gap_type": "indirect, but nearly direct", "least_direct_gap_eV": 3.63, "sizes_of_the_largest_moments_within_atomic_spheres_μB": {"Co": 2.6}}, "structure": {"cell": {"a": 11.587, "b": 3.484, "c": 5.803, "beta": 110.23}, "sites": [["Co", "4i", 0.2517, 0, 0.2355], ["Br", "4i", 0.3938, 0, 0.6797], ["F", "4i", 0.1747, 0, 0.8617]], "relaxed_in": "r²SCAN+U+rVV10 (U = 2.3 eV on Co)", "starting_structure": "a calculated one from the Alexandria database"}, "ground_state": {"method": "r²SCAN+U+rVV10", "program": "dft", "energy_above_hull_meV_per_atom": 65, "band_gap_eV": 2.67, "magnetic_order": "antiferromagnetic"}, "run_times": {"this_property": ["HSE06 single point with band energies (12 atoms, 36 k-points, bands at 3 k-points, spin-polarised): 43 s on 16 vCPUs (Intel Xeon)."]}}